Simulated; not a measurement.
{"material": "Rh(001) on InTaO₄(−111) (wolframite structure)", "family": "metal films on oxides and halides", "design": {"metal": "Rh(001)", "substrate": "InTaO4(-111)"}, "interface": "Rh(001) on InTaO₄(−111) (wolframite structure)", "metal_structure": "fcc", "model": "A clean film on a clean face, at 0 K. It is strained to a common cell with at least six of its atoms to a layer, and never to a smaller one or a multiple of that, even where the two lattices match, so it usually meets the face at many different sites. The work of adhesion is the work to part them, or twice the metal's surface energy if that is less. The contact angle follows from it by the Young–Dupré equation.", "method": "r²SCAN+rVV10 with PAW at 450 eV, in the DFT code. The learned potential PET-MAD searched for the face's reconstruction and the film's placing, and DFT relaxed the lowest that it found, with the ceramic's lower half held and the film's outer layers rigid. There is no dipole correction. Each material's crystal and surface energy, and an insulator's band edges, were calculated once beforehand, and aren't among this design's timed runs.", "check_against_measurements": {"summary": "The work of adhesion was compared with published wetting, mostly read at second hand (Harding 1970, Ogino 1973, Li 1992, Gladkikh 2015, and others). Nearly all is of liquid drops, whose works were divided by 0.78, the median ratio of the liquids' measured tensions to the calculated surface energies. On 46 pairs, changes were 0.73 J/m² off, against 0.84 for predicting none, but changes of substrate alone were no better than predicting none, and Fe, Co and Ni on silica came out about 1 J/m² too low. So the least change is supported only for a change of metal. A single contact angle, fitted to all pairs, does better, at 0.60. Pairs that reacted in the laboratory were left out, though some are allowed here, such as Ti on MgO. The angle was not scored, and the height and the barrier are unchecked. Three pairs that were found later, on Y₂O₃ and BaTiO₃, were missed by 0.4 to 0.6 J/m², and leave those figures nearly as they are. Only 16 of the listed crystals were compared, so the rest are unchecked, as are films of Sb, Bi and compounds.", "properties": {"work of adhesion": {"bar": "missed, with an error in a change of 0.73 J/m² where at most 0.45 was allowed, and 73% of signs right where 80% were needed", "least_change_taken_as_resolved": "0.8 J/m²"}}, "failed": {"a work of adhesion's change between two substrates": "an error in a change of 0.68 J/m², against a bar of 0.45 and 0.60 for predicting no change"}}, "known_limit": "The work to part is the strained film's, while the metal's surface energy is the unstrained one. The contact angle, the cap on the work of adhesion and any interface energy therefore mix the two, and may be biased where the strain changes the film's area by over 5%, as it does in this cell. The size of that bias wasn't calculated.", "warnings": ["There is no Hubbard U, and no spin unless the metal is a magnet, so electrons that pass to the oxide's cations are poorly described."], "work_of_adhesion_J_per_m2": 1.56, "work_to_part_J_per_m2": 1.56, "work_to_part_before_sides_relax_J_per_m2": 2.57, "work_to_part_by_PET_MAD_J_per_m2": 1.05, "given_back_as_sides_relax_J_per_m2": {"film": 0.22, "ceramic": 0.79}, "contact_angle_degrees": 120, "metal_surface_energy_J_per_m2": 3.08, "ceramic_surface_energy_mean_of_both_faces_J_per_m2": 1.31, "first_layer_above_highest_ceramic_atom_angstrom": 1.64, "first_layer_to_nearest_ceramic_atom": {"Rh–O": {"least_angstrom": 1.98, "mean_angstrom": 2.38, "film_atoms": 14, "film_atoms_near_the_least": 8, "near_means_within_angstrom": 0.35}, "Rh–Ta": {"least_angstrom": 2.65, "mean_angstrom": 3.42, "film_atoms": 14, "film_atoms_near_the_least": 2, "near_means_within_angstrom": 0.35}, "Rh–In": {"least_angstrom": 2.73, "mean_angstrom": 3.23, "film_atoms": 14, "film_atoms_near_the_least": 5, "near_means_within_angstrom": 0.35}}, "in_the_top_angstrom_of_a_cell_of_the_bare_face": "5 O, 1 In and 1 Ta", "area_angstrom2": 94.8, "film_principal_strains": [-0.0012, -0.0548], "angle_as_laid_between_film_shortest_in_plane_bond_and_face_shortest_repeat_degrees": 21.5, "k_mesh": [4, 2, 1], "electron_barrier_with_HSE06_edges_eV": 2.24, "ceramic_HSE06_gap_on_its_mesh_eV": 5.46, "barrier_range_over_the_middle_atoms_eV": 0.83, "barrier_definition": "The bulk's HSE06 conduction edge, lined up on the electrostatic potential at the slab's middle atoms, less the slab's r²SCAN+rVV10 Fermi level. The range is the span of those atoms' line-ups. That span is between single sites of a thin, relaxed slab, and isn't the mean's error. In 173 test designs the innermost atoms alone moved the mean by at most about 0.25 eV.", "bulk_HSE06_and_r2SCAN_edges_seconds_on_16_CPUs": 35, "crystals": ["InTaO₄ is indexed in P2/c, with a = 4.831 Å, b = 5.777 Å, c = 5.155 Å, β = 91.3°, as DFT relaxed it. It started from the Crystallography Open Database's entry 4329321, which PET-MAD relaxed first."], "structure_relaxed_by_PET_MAD": {"cell_angstrom": [[3.261, 6.789, 0.0], [-10.708, 6.789, 0.0], [0.0, 0.0, 26.848]], "elements": ["O", "O", "O", "O", "O", "O", "Ta", "Ta", "In", "In", "O", "O", "O", "O", "In", "In", "Ta", "Ta", "O", "O", "O", "O", "O", "O", "O", "O", "O", "O", "O", "O", "Ta", "Ta", "In", "In", "O", "O", "O", "O", "In", "In", "Ta", "Ta", "O", "O", "O", "O", "O", "O", "O", "O", "O", "O", "O", "O", "Ta", "Ta", "In", "In", "O", "O", "O", "O", "In", "In", "Ta", "Ta", "O", "O", "O", "O", "O", "O", "Rh", "Rh", "Rh", "Rh", "Rh", "Rh", "Rh", "Rh", "Rh", "Rh", "Rh", "Rh", "Rh", "Rh", "Rh", "Rh", "Rh", "Rh", "Rh", "Rh", "Rh", "Rh", "Rh", "Rh", "Rh", "Rh", "Rh", "Rh", "Rh", "Rh", "Rh", "Rh", "Rh", "Rh", "Rh", "Rh", "Rh", "Rh", "Rh", "Rh", "Rh", "Rh", "Rh", "Rh", "Rh", "Rh", "Rh", "Rh", "Rh", "Rh", "Rh", "Rh", "Rh", "Rh", "Rh", "Rh"], "positions_angstrom": [[2.484, 6.202, 5.5], [-4.501, 6.202, 5.5], [-1.801, 6.276, 5.596], [-8.785, 6.276, 5.596], [0.575, 8.324, 5.775], [-6.409, 8.324, 5.775], [-3.041, 5.149, 6.405], [-6.765, 11.937, 6.405], [-1.413, 8.243, 6.328], [-8.397, 8.243, 6.328], [0.225, 1.997, 6.345], [-3.498, 8.785, 6.345], [-4.482, 3.676, 6.33], [-8.206, 10.464, 6.33], [0.495, 4.12, 6.86], [-6.489, 4.12, 6.86], [1.973, 7.585, 6.675], [-5.012, 7.585, 6.675], [-1.62, 4.07, 7.223], [-5.343, 10.859, 7.223], [0.668, 6.115, 7.552], [-6.317, 6.115, 7.552], [-3.514, 6.26, 7.814], [-7.238, 13.048, 7.814], [-1.19, 8.063, 8.457], [-8.175, 8.063, 8.457], [-1.658, 1.378, 8.598], [-5.382, 8.167, 8.598], [0.694, 3.434, 8.888], [-3.03, 10.223, 8.888], [0.236, 6.75, 9.385], [-6.748, 6.75, 9.385], [-1.394, 3.337, 9.397], [-5.118, 10.125, 9.397], [-3.477, 3.83, 9.545], [-7.201, 10.619, 9.545], [-1.172, 5.528, 9.686], [-8.157, 5.528, 9.686], [-3.306, 6.008, 9.886], [-7.04, 12.779, 9.885], [-1.611, 9.397, 9.833], [-8.596, 9.389, 9.827], [1.581, 5.962, 10.474], [-5.372, 5.973, 10.44], [-3.033, 7.989, 10.627], [-10.09, 7.996, 10.552], [-0.259, 8.089, 10.798], [-7.253, 8.09, 10.783], [-1.23, 3.174, 11.478], [-4.873, 9.96, 11.51], [-2.062, 10.059, 11.658], [-9.111, 10.039, 11.632], [-3.031, 5.349, 11.981], [-6.776, 12.146, 11.974], [0.221, 1.827, 12.338], [-3.49, 8.671, 12.382], [1.867, 5.09, 12.72], [-5.099, 5.142, 12.694], [-0.268, 5.785, 12.95], [-7.218, 5.692, 12.648], [2.057, 7.423, 12.923], [-4.846, 7.402, 12.862], [-0.044, 7.93, 12.874], [-7.003, 7.802, 12.856], [-1.675, 4.433, 12.914], [-5.432, 11.253, 12.937], [-2.086, 7.99, 13.462], [-9.12, 7.775, 13.277], [-2.891, 3.093, 13.672], [-6.725, 9.798, 13.427], [-0.113, 3.26, 13.632], [-3.807, 10.108, 13.753], [-10.094, 15.75, 15.555], [-10.3, 18.36, 15.398], [-5.953, 14.536, 15.363], [-7.564, 16.85, 15.629], [-7.737, 19.587, 15.355], [-12.656, 15.014, 15.546], [-2.273, 11.014, 15.33], [-3.644, 13.274, 15.483], [-3.818, 16.07, 15.373], [-5.284, 18.175, 15.401], [-8.409, 13.897, 15.242], [-1.098, 13.623, 15.362], [-1.256, 16.264, 15.562], [-5.876, 11.858, 15.521], [-10.752, 14.229, 17.506], [-11.642, 16.654, 17.465], [-7.534, 12.79, 17.451], [-8.27, 15.204, 17.51], [-9.151, 17.599, 17.572], [-9.942, 20.002, 17.363], [-3.325, 8.849, 17.643], [-4.122, 11.315, 17.473], [-5.048, 13.708, 17.583], [-5.739, 16.167, 17.404], [-6.72, 18.569, 17.536], [-1.701, 12.316, 17.495], [-2.549, 14.768, 17.384], [-3.344, 17.191, 17.609], [-9.947, 15.914, 19.454], [-10.778, 18.339, 19.454], [-6.655, 14.459, 19.454], [-7.486, 16.884, 19.454], [-8.317, 19.308, 19.454], [-12.409, 14.944, 19.454], [-2.531, 10.58, 19.454], [-3.362, 13.005, 19.454], [-4.193, 15.429, 19.454], [-5.024, 17.854, 19.454], [-9.116, 13.49, 19.454], [-0.901, 13.974, 19.454], [-1.732, 16.399, 19.454], [-5.824, 12.035, 19.454], [-10.762, 14.217, 21.348], [-11.593, 16.642, 21.348], [-7.47, 12.762, 21.348], [-8.301, 15.187, 21.348], [-9.132, 17.611, 21.348], [-9.963, 20.036, 21.348], [-3.347, 8.883, 21.348], [-4.178, 11.308, 21.348], [-5.009, 13.732, 21.348], [-5.84, 16.157, 21.348], [-6.671, 18.581, 21.348], [-1.716, 12.277, 21.348], [-2.547, 14.702, 21.348], [-3.378, 17.126, 21.348]]}, "structure_relaxed_by_DFT": {"cell_angstrom": [[3.261, 6.789, 0.0], [-10.708, 6.789, 0.0], [0.0, 0.0, 26.848]], "elements": ["O", "O", "O", "O", "O", "O", "Ta", "Ta", "In", "In", "O", "O", "O", "O", "In", "In", "Ta", "Ta", "O", "O", "O", "O", "O", "O", "O", "O", "O", "O", "O", "O", "Ta", "Ta", "In", "In", "O", "O", "O", "O", "In", "In", "Ta", "Ta", "O", "O", "O", "O", "O", "O", "O", "O", "O", "O", "O", "O", "Ta", "Ta", "In", "In", "O", "O", "O", "O", "In", "In", "Ta", "Ta", "O", "O", "O", "O", "O", "O", "Rh", "Rh", "Rh", "Rh", "Rh", "Rh", "Rh", "Rh", "Rh", "Rh", "Rh", "Rh", "Rh", "Rh", "Rh", "Rh", "Rh", "Rh", "Rh", "Rh", "Rh", "Rh", "Rh", "Rh", "Rh", "Rh", "Rh", "Rh", "Rh", "Rh", "Rh", "Rh", "Rh", "Rh", "Rh", "Rh", "Rh", "Rh", "Rh", "Rh", "Rh", "Rh", "Rh", "Rh", "Rh", "Rh", "Rh", "Rh", "Rh", "Rh", "Rh", "Rh", "Rh", "Rh", "Rh", "Rh"], "positions_angstrom": [[2.484, 6.202, 5.5], [-4.501, 6.202, 5.5], [-1.801, 6.276, 5.596], [-8.785, 6.276, 5.596], [0.575, 8.324, 5.775], [-6.409, 8.324, 5.775], [-3.041, 5.149, 6.405], [-6.765, 11.937, 6.405], [-1.413, 8.243, 6.328], [-8.397, 8.243, 6.328], [0.225, 1.997, 6.345], [-3.498, 8.785, 6.345], [-4.482, 3.676, 6.33], [-8.206, 10.464, 6.33], [0.495, 4.12, 6.86], [-6.489, 4.12, 6.86], [1.973, 7.585, 6.675], [-5.012, 7.585, 6.675], [-1.62, 4.07, 7.223], [-5.343, 10.859, 7.223], [0.668, 6.115, 7.552], [-6.317, 6.115, 7.552], [-3.514, 6.26, 7.814], [-7.238, 13.048, 7.814], [-1.19, 8.063, 8.457], [-8.175, 8.063, 8.457], [-1.658, 1.378, 8.598], [-5.382, 8.167, 8.598], [0.694, 3.434, 8.888], [-3.03, 10.223, 8.888], [0.236, 6.75, 9.385], [-6.748, 6.75, 9.385], [-1.394, 3.337, 9.397], [-5.118, 10.125, 9.397], [-3.477, 3.83, 9.545], [-7.201, 10.619, 9.545], [-1.172, 5.528, 9.686], [-8.157, 5.528, 9.686], [-3.301, 6.0, 9.895], [-7.042, 12.776, 9.908], [-1.61, 9.399, 9.84], [-8.601, 9.392, 9.843], [1.581, 5.966, 10.44], [-5.367, 5.978, 10.419], [-3.03, 7.985, 10.611], [-10.09, 8.004, 10.534], [-0.256, 8.09, 10.794], [-7.25, 8.092, 10.767], [-1.265, 3.146, 11.479], [-4.842, 9.93, 11.509], [-2.046, 10.045, 11.65], [-9.132, 10.058, 11.629], [-3.029, 5.353, 11.958], [-6.769, 12.14, 11.976], [0.222, 1.822, 12.333], [-3.485, 8.653, 12.364], [1.924, 5.054, 12.82], [-5.075, 5.119, 12.705], [-0.232, 5.777, 12.943], [-7.19, 5.655, 12.577], [2.074, 7.401, 12.887], [-4.819, 7.378, 12.887], [-0.008, 7.946, 12.873], [-6.985, 7.74, 12.839], [-1.654, 4.461, 12.89], [-5.42, 11.252, 12.941], [-2.056, 7.976, 13.422], [-9.095, 7.762, 13.218], [-2.926, 3.181, 13.722], [-6.706, 9.76, 13.312], [-0.169, 3.233, 13.622], [-3.767, 10.114, 13.748], [-10.128, 15.586, 15.511], [-10.33, 18.249, 15.309], [-5.906, 14.574, 15.304], [-7.624, 16.785, 15.604], [-7.689, 19.591, 15.281], [-12.678, 14.938, 15.506], [-2.326, 10.932, 15.243], [-3.672, 13.213, 15.498], [-3.781, 16.039, 15.238], [-5.32, 18.032, 15.477], [-8.32, 13.796, 15.182], [-1.14, 13.56, 15.281], [-1.294, 16.202, 15.499], [-5.965, 11.877, 15.46], [-10.928, 14.16, 17.482], [-11.744, 16.613, 17.411], [-7.634, 12.739, 17.453], [-8.441, 15.139, 17.465], [-9.26, 17.553, 17.537], [-10.119, 19.928, 17.315], [-3.422, 8.813, 17.601], [-4.278, 11.253, 17.45], [-5.158, 13.665, 17.531], [-5.911, 16.111, 17.429], [-6.827, 18.536, 17.504], [-1.865, 12.259, 17.437], [-2.626, 14.744, 17.358], [-3.495, 17.132, 17.539], [-10.073, 15.872, 19.406], [-10.904, 18.296, 19.406], [-6.78, 14.417, 19.406], [-7.611, 16.842, 19.406], [-8.442, 19.266, 19.406], [-12.534, 14.902, 19.406], [-2.657, 10.538, 19.406], [-3.488, 12.962, 19.406], [-4.319, 15.387, 19.406], [-5.15, 17.811, 19.406], [-9.242, 13.447, 19.406], [-1.027, 13.932, 19.406], [-1.858, 16.357, 19.406], [-5.949, 11.993, 19.406], [-10.888, 14.175, 21.3], [-11.719, 16.599, 21.3], [-7.596, 12.72, 21.3], [-8.427, 15.144, 21.3], [-9.258, 17.569, 21.3], [-10.089, 19.993, 21.3], [-3.472, 8.841, 21.3], [-4.303, 11.265, 21.3], [-5.134, 13.69, 21.3], [-5.965, 16.114, 21.3], [-6.796, 18.539, 21.3], [-1.842, 12.235, 21.3], [-2.673, 14.66, 21.3], [-3.504, 17.084, 21.3]]}, "run_times": ["search of a film's placings with PET-MAD (128 atoms): 107 s on 16 vCPUs (AMD EPYC).", "r²SCAN+rVV10 relaxation of a slab, 5 runs (56 to 128 atoms): 26 to 558 s each on 16 vCPUs (AMD EPYC).", "r²SCAN+rVV10 levels of a slab (128 atoms): 196 s on 16 vCPUs (Intel Xeon)."]}